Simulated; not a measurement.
{"formula": "KCaCu2Cl6", "space_group": "P-1", "property": "relaxed structure and formation energy", "method": {"name": "r²SCAN+U+rVV10 (U = 3 eV on Cu)", "program": "dft", "known_error": "On oxides, oxysalts and halides of mono- and divalent Cu in our tests, each left out of the fit of its elements' energies, it missed measured formation enthalpies by 0.02 eV per atom on average. Its competing phases and elements may have used any of our builds. Put on one zero, their energies agreed within 0.13 meV per atom in nine of ten, but about one magnetic run in fifty ended in another state."}, "notes": ["The hull is built from a list of measured and predicted phases of these elements, in the same method. Most of those were relaxed by a learned potential and then loosely by DFT, which in a few left the potential's cell as it was.", "The energies of the metals with a U, and of O₂, F₂ and Cl₂, each have a shift that is fitted to measured formation enthalpies.", "The states at the Fermi level are averaged over about 0.1 eV.", "A label such as Cl1 counts that element's sites, in the structure's order.", "The formation energy is relative to bcc K, fcc Ca, Cu's fitted energy and Cl₂'s fitted energy.", "Our list of phases has no other structure of this formula, so none was compared.", "r²SCAN+U+rVV10 can choose the wrong magnetic order, or give one to a crystal that really has none."], "caution": "Some of these results are doubtful; see the notes after them.", "values": {"formation_energy_eV_per_atom": -1.559, "energy_above_hull_meV_per_atom": 94, "band_gap_eV": 0.0, "states_at_fermi_level_per_eV_per_atom": 0.78, "unenhanced_sommerfeld_coefficient_mJ_per_K2_per_mol_of_atoms": 1.83, "density_g_per_cm3": 2.54, "volume_Å3_per_atom": 27.34, "magnetic_order": "ferromagnetic", "kind_of_order_is_decided_in_this_method": false, "net_moment_μB_per_formula_unit": 1.0, "dimensions_of_bonding": 3, "is_polar": false, "nearest_neighbours_Å": {"Cu–Cl": 2.19, "Ca–Cl": 2.71, "K–Cl": 3.04}, "neighbours": {"K": "6 Cl (2 at 3.04, 2 at 3.05 and 2 at 3.07 Å) [KCl₆ octahedron, angles 80 to 100°]", "Ca": "6 Cl (2 at 2.71, 2 at 2.72 and 2 at 2.74 Å) [CaCl₆ octahedron]", "Cu": "3 Cl (2 at 2.19 and 1 at 2.23 Å) [CuCl₃ trigonal plane]", "Cl1": "1 Cu at 2.23 Å, 1 Ca at 2.72 Å and 1 K at 3.05 Å", "Cl2": "1 Cu at 2.19 Å, 1 Ca at 2.71 Å and 1 K at 3.04 Å", "Cl3": "1 Cu at 2.19 Å, 1 Ca at 2.74 Å and 1 K at 3.07 Å"}, "shortest_distances_of_other_pairs_Å": {"Ca–Cu": 3.97}, "lowest_mixture_of_other_formulas": [{"formula": "KCaCl3", "space_group": "Cmcm", "share_of_atoms": 0.5, "formation_energy_eV_per_atom": -2.567, "structure_is_by_analogy": true}, {"formula": "CuCl2", "space_group": "C2/m", "share_of_atoms": 0.3, "formation_energy_eV_per_atom": -0.754, "structure_is_from": "the Materials Project"}, {"formula": "CuCl", "space_group": "F-43m", "share_of_atoms": 0.2, "formation_energy_eV_per_atom": -0.718, "structure_is_from": "the Materials Project"}], "energy_above_that_mixture_meV_per_atom": 94}, "structure": {"cell": {"a": 6.554, "b": 6.884, "c": 7.664, "alpha": 91.24, "beta": 114.39, "gamma": 116.25}, "sites": [["K", "1a", 0, 0, 0], ["Ca", "1g", 0, 0.5, 0.5], ["Cu", "2i", 0.4925, 0.2283, 0.7006], ["Cl", "2i", 0.1891, 0.2666, 0.7335], ["Cl", "2i", 0.1932, 0.4437, 0.264], ["Cl", "2i", 0.4497, 0.8949, 0.7119]], "relaxed_in": "r²SCAN+U+rVV10 (U = 3 eV on Cu)", "before_relaxation": {"source": "a calculated one from the Alexandria database", "space_group": "P-1", "cell": {"a": 6.661, "b": 6.956, "c": 8.205, "alpha": 91.75, "beta": 113.02, "gamma": 117.66}, "sites": [["K", "1a", 0, 0, 0], ["Ca", "1g", 0, 0.5, 0.5], ["Cu", "2i", 0.4834, 0.2306, 0.7124], ["Cl", "2i", 0.1759, 0.27, 0.7272], ["Cl", "2i", 0.203, 0.45, 0.2776], ["Cl", "2i", 0.4412, 0.9002, 0.7302]]}}, "notes_on_the_results": {"notes": ["DFT reaches this structure both by itself and after a learned potential has taken the relaxation's first steps. No distortion of lower symmetry was looked for, except any that an order of spins or orbitals brings, so the crystal may be unstable against one.", "Through its 6 Cl, Ca shares corners with 6 Cu. Through its 3 Cl, Cu shares corners with 3 Ca. That count leaves out K.", "The magnetic order is undecided, since the lowest states are too close to rank with confidence.", "Occupations of the d shells' natural orbitals, out of 1 for each spin, with U = 3 eV on Cu: Cu, majority 1.00 × 2, 0.99 × 3 and minority 1.00 × 2, 0.99 × 2, 0.68.", "The electrons with a U may settle in several states, and this is the lowest that a search found in this cell.", "The crystal comes out as a metal with its U, which suits insulators: a U favours moments, and an order of charges or orbitals that would open a gap can be missed."]}, "run_times": {"relaxation_and_ground_state": ["The learned potential PET-MAD, first guess at the structure, which DFT may not use (10 atoms): 14 s on 4 vCPUs (AMD EPYC).", "r²SCAN+U+rVV10 single point, 31 runs: from 5 s (10 atoms, 80 k-points, light settings) to 70 s (20 atoms, 168 k-points, spin-polarised) on 16 vCPUs, summing to 10 min.", "r²SCAN+U+rVV10 single point, 2 runs (10 atoms, 3×3×3 k-mesh, spin-polarised, light settings): 14 to 22 s each on 4 vCPUs (Intel Xeon).", "r²SCAN+U+rVV10 search for the lowest filling of the orbitals, 3 runs (10 atoms, 12 k-points, spin-polarised, light settings): 40 s to 3.9 min each on 4 vCPUs (Intel Xeon), summing to 7.3 min.", "r²SCAN+U+rVV10 relaxation, 4 runs (10 atoms, spin-polarised): from 12 s (60 k-points, 2 steps) to 95 s (168 k-points, 8 steps) on 16 vCPUs (Intel Xeon), summing to 3.6 min.", "r²SCAN+U+rVV10 single point with band energies, 2 runs (10 atoms, 336 k-points, spin-polarised): 48 s (bands at 404 k-points) and 56 s (bands at 7 k-points) on 16 vCPUs (Intel Xeon).", "Together these used 4.8 vCPU-hours."]}}